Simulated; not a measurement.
{"series": "HfO2 with 2n Sc on cation sites and n anion vacancies, in a cell of 32 formula units, as a (111) film at -2% strain", "what_changes": "the number n", "about": "These values are gathered from the members' own records, and the series may have further members that aren't given here. A pair of members is compared in the methods that have both. The methods disagree on it if two put it in opposite orders, each by more than any stated margin, and it's otherwise too close to tell if one is within that margin. Signs are counted likewise. A percentage is null where the mean size is within the margin. Agreement between methods doesn't show that they're right.", "quantities": [{"quantity": "the monoclinic (P2₁/c) phase's energy over that of the polar phase in the film's named orientation, in meV per formula unit"}, {"quantity": "the tetragonal (P4₂/nmc) phase's energy over that of the polar phase in the film's named orientation, in meV per formula unit"}, {"quantity": "the best-oriented polar phase's energy over that of the polar phase in the film's named orientation, in meV per formula unit"}, {"quantity": "the polar phase's gap, in eV", "methods_and_checks": ["DFT, from structures that the learned potential PET-MAD proposed. Each semilocal functional has its own relaxations, and any other method is a single point on those of r²SCAN+rVV10. A film is a bulk cell, strained from its own composition's stress-free polar phase. The gap counts a defect's level. The nearest checks against measurements follow. The HSE06 gap, against a film of Hf0.5Zr0.5O2: 6% too high on 1 value (mark 10%). This met our marks."], "agreement": {"margin": 0.03, "all methods": {"on_each_pair's_order": {"agree": 3, "disagree": 0}}, "r²SCAN against r²SCAN+rVV10": {"on_each_pair's_order": {"agree": 3, "disagree": 0}, "mean_difference": 0.0433, "mean_absolute_difference_as_percent_of_the_mean_size": 1.0}, "PBEsol against r²SCAN+rVV10": {"on_each_pair's_order": {"agree": 3, "disagree": 0}, "mean_difference": -0.503, "mean_absolute_difference_as_percent_of_the_mean_size": 11.4}, "LDA against r²SCAN+rVV10": {"on_each_pair's_order": {"agree": 3, "disagree": 0}, "mean_difference": -0.527, "mean_absolute_difference_as_percent_of_the_mean_size": 11.9}, "HSE06 against r²SCAN+rVV10": {"on_each_pair's_order": {"agree": 3, "disagree": 0}, "mean_difference": 1.15, "mean_absolute_difference_as_percent_of_the_mean_size": 26.1}}}, {"quantity": "the barrier to uniform reversal by the tetragonal structure, in meV per formula unit"}, {"quantity": "the barrier to uniform reversal across the cation planes, in meV per formula unit"}, {"quantity": "the barrier on the lowest free path found, in meV per formula unit"}, {"quantity": "the polarisation that reverses by the tetragonal structure, in μC/cm²", "methods_and_checks": ["DFT, from structures that the learned potential PET-MAD proposed. Each semilocal functional has its own relaxations, and any other method is a single point on those of r²SCAN+rVV10. A film is a bulk cell, strained from its own composition's stress-free polar phase. The nearest checks against measurements follow, for r²SCAN+rVV10. The polarisation by the tetragonal route, against spontaneous ones inferred from Y-doped HfO2 films: 12% off on 3 values (mark 20%). This met our marks. That polarisation, against √3 times the remanent one of (111) HfO2 films with Ce, Y or Zr: 2.1 times as large on 5 values (mark 20%); the changes are 46% off; 2 of 2 go the right way. This missed our marks. A remanent value counts only the part of a film that is polar and switches."], "agreement": {"margin": 0.3, "all methods": {"on_each_pair's_order": {"agree": 3, "disagree": 0}}, "r²SCAN against r²SCAN+rVV10": {"on_each_pair's_order": {"agree": 3, "disagree": 0}, "mean_difference": -1.53, "mean_absolute_difference_as_percent_of_the_mean_size": 2.8}, "PBEsol against r²SCAN+rVV10": {"on_each_pair's_order": {"agree": 3, "disagree": 0}, "mean_difference": 0.367, "mean_absolute_difference_as_percent_of_the_mean_size": 0.7}, "LDA against r²SCAN+rVV10": {"on_each_pair's_order": {"agree": 3, "disagree": 0}, "mean_difference": 2.33, "mean_absolute_difference_as_percent_of_the_mean_size": 4.3}}}, {"quantity": "the polarisation that reverses across the cation planes, in μC/cm²", "methods_and_checks": ["DFT, from structures that the learned potential PET-MAD proposed. Each semilocal functional has its own relaxations, and any other method is a single point on those of r²SCAN+rVV10. A film is a bulk cell, strained from its own composition's stress-free polar phase. The nearest checks against measurements follow, for r²SCAN+rVV10. The polarisation by the tetragonal route, against spontaneous ones inferred from Y-doped HfO2 films: 12% off on 3 values (mark 20%). This met our marks. That polarisation, against √3 times the remanent one of (111) HfO2 films with Ce, Y or Zr: 2.1 times as large on 5 values (mark 20%); the changes are 46% off; 2 of 2 go the right way. This missed our marks. A remanent value counts only the part of a film that is polar and switches."], "agreement": {"margin": 0.3, "all methods": {"on_each_pair's_order": {"agree": 2, "disagree": 0, "too_close_to_tell": 1}}, "r²SCAN against r²SCAN+rVV10": {"on_each_pair's_order": {"agree": 2, "disagree": 0, "too_close_to_tell": 1}, "mean_difference": 0.867, "mean_absolute_difference_as_percent_of_the_mean_size": 1.3}, "PBEsol against r²SCAN+rVV10": {"on_each_pair's_order": {"agree": 2, "disagree": 0, "too_close_to_tell": 1}, "mean_difference": -0.3, "mean_absolute_difference_as_percent_of_the_mean_size": 0.4}, "LDA against r²SCAN+rVV10": {"on_each_pair's_order": {"agree": 2, "disagree": 0, "too_close_to_tell": 1}, "mean_difference": -0.167, "mean_absolute_difference_as_percent_of_the_mean_size": 0.7}}}]}